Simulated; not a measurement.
{"formula": "CsYBe2Cl8", "space_group": "R-3", "property": "band gap", "method": {"name": "HSE06, without phonons or spin–orbit coupling, but for the values that name the coupling", "program": "dft"}, "notes": ["HSE06's band edges were sought on its k-mesh, at points where the ground state's bands lie at or near their edges, and where its own levels pointed to a narrower gap. So a place that symmetry doesn't fix is usually taken from those bands, and is only rough.", "Coordinates of k are in the reciprocal axes of the conventional cell."], "caution": "The crystal's structure or ground state is in some doubt; see the notes after the results.", "structure": {"cell": {"a": 6.188, "c": 27.311}, "sites": [["Cs", "3a", 0, 0, 0], ["Y", "3b", 0, 0, 0.5], ["Be", "6c", 0, 0, 0.2502], ["Cl", "6c", 0, 0, 0.3209], ["Cl", "18f", -0.0051, 0.3102, 0.2231]], "relaxed_in": "r²SCAN+rVV10", "starting_structure": "a calculated one from the Alexandria database"}, "values": {"band_gap_eV": 5.38, "gap_type": "indirect", "valence_top_at": "Γ", "conduction_bottom_at": "zone-boundary point k = (0, 0.5, 1)", "least_direct_gap_eV": 5.45, "least_direct_gap_at": "near k = (0.62, −0.33, 0.17)", "band_gap_with_spin_orbit_eV": 5.32}, "ground_state": {"method": "r²SCAN+rVV10", "program": "dft", "energy_above_hull_meV_per_atom": 28, "band_gap_eV": 4.43, "magnetic_order": "none"}, "notes_on_the_results": {"notes": ["The gap with spin–orbit coupling is HSE06's, less the 0.06 eV that the coupling takes from the gap in r²SCAN on this structure.", "The remaining notes are on the crystal's structure and ground state.", "The crystal's relaxation moved far from the starting structure."], "on_the_method": {"known_error": "In our tests on ten ionic halides to which it gave 4 to 6 eV, HSE06 was 1.1 to 2.6 eV narrower than the measured band gap."}}, "run_times": {"this_property": ["HSE06 single point with band energies (12 atoms, 25 k-points, bands at 6 k-points): 21 s on 16 vCPUs (Intel Xeon).", "r²SCAN single point, 2 runs (12 atoms): 9 s (32 k-points) and 20 s (196 k-points) on 4 vCPUs (Intel Xeon).", "r²SCAN single point with band energies, 4 runs (12 atoms, 32 k-points): from 7 s (bands at 15 k-points) to 24 s (bands at 51 k-points) on 4 vCPUs (Intel Xeon), summing to 54 s.", "r²SCAN+SOC single point with band energies (12 atoms, 32 k-points, with a search for the band edges over many further k-points): 13 s on 16 vCPUs (Intel Xeon).", "Together these used 15 vCPU-minutes.", "Of these, the runs added for a study of the band edges with spin–orbit coupling (methods run: r²SCAN, r²SCAN+SOC) used 9.0 vCPU-minutes.", "A calculation may also rest on runs that weren't added for it."]}}